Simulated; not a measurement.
{"formula": "Na3SbS4", "space_group": "P-42_1c", "property": "the electronic and static permittivities, Born charges and optical vibrations at Γ", "method": {"name": "the dielectric response, starting from the crystal as relaxed in PBEsol", "program": "our DFT code", "run_in": "PBEsol", "as_run": ["Our DFT code calculated the response to a field and the vibrations at Γ by perturbation theory in PBEsol, for the relaxed crystal."], "by_quantity": ["birefringence: PBEsol, of the electrons alone, at long wavelengths; in size", "refractive index: PBEsol, of the electrons alone, at long wavelengths"], "in_general": "Perturbation theory gives the electronic permittivity and, except in most magnets, the Born charges. Where it can't take the ground state's functional, another stands in. Harmonic vibrations give the ions' part. Against measurements, r²SCAN's electronic permittivity was typically 5% off (HSE06's 2%), at worst 31% high or 66% low, and the top frequency 3%. Across 120 crystals, r²SCAN's static permittivity was typically 4% off below 20, and 21% above. Our DFT code gives the electrons' response and force constants. A repeat uses VASP. Our own scripts take slopes where runs give only forces or Berry phases, impose symmetry and sum rules, find the modes, and apply Gonze and Lee's formulas."}, "notes": ["Our DFT code calculated the response to a field and the vibrations at Γ by perturbation theory in PBEsol, for the relaxed crystal."], "structure": {"cell": {"a": 7.089, "c": 7.208}, "sites": [["Na", "2a", 0, 0, 0], ["Na", "4d", 0, 0.5, 0.0612], ["Sb", "2b", 0, 0, 0.5], ["S", "8e", 0.1754, 0.2084, 0.3138]], "relaxed_in": "PBEsol", "starting_structure": "a measured one from the Crystallography Open Database"}, "values": {"electronic_permittivity": 4.99, "static_permittivity": 12.8, "refractive_index": 2.233, "birefringence": 0.011, "lowest_optical_vibration_at_Γ_in_cm⁻¹": 27, "highest_vibration_at_Γ_without_the_longitudinal_shift_in_cm⁻¹": 380, "highest_vibration_at_Γ_with_the_longitudinal_shift_in_cm⁻¹": 387}, "notes_on_the_results": {"notes": ["Electronic permittivity ε∞, with the ions held: 5.00 in the plane of a and b and 4.96 along c, with a mean of 4.99. Well below the gap and above the vibrations, the mean gives a refractive index of 2.233, and the birefringence is 0.011, with the lower index for a field along c.", "Born charges in e, as means over directions: Na1 +1.27 (principal values +1.17, +1.17 and +1.47), Na2 +1.21 (principal values +1.10, +1.11 and +1.42), Sb +3.06, S −1.69 (principal values −2.11, −1.50 and −1.46).", "Static permittivity, with the ions free and the cell held: 13.1 in the plane of a and b and 12.2 along c, with a mean of 12.8. Of the 7.78 that the ions add to the mean, 2.29 comes from the vibration at 63 cm⁻¹ (kinetic energy 73% Na, 15% Sb and 12% S), 1.62 from that at 190 cm⁻¹ (55% S and 41% Na) and 1.08 from that at 72 cm⁻¹ (83% Na and 11% Sb). The polar vibrations' mean frequency, weighted by what each adds and taken over inverse squares, is 86 cm⁻¹.", "Optical vibrations at Γ, without the longitudinal shift, run from 27 to 380 cm⁻¹, and number 45. The lowest one's kinetic energy is 62% Na and 35% S, and the highest one's 71% S and 26% Sb. With the field that a long polar wave brings, the highest frequency in any direction is 387 cm⁻¹."]}, "run_times": {"this_calculation": ["Our DFT code, PBEsol DFPT Γ-point phonons, permittivity and Born charges with their ground state (16 atoms, 48 k-points, further k-points of its own for the field's response): 20 s on 16 vCPUs (AMD EPYC).", "Our DFT code, PBEsol DFPT Γ-point phonons with their ground state (16 atoms, 144 k-points): 31 s on 16 vCPUs (AMD EPYC).", "Together these used 14 vCPU-minutes."]}}